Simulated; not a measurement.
{"step": "SiH4* + Cl* → SiH3* + HCl*", "face": "CoSi₂(110)", "about": "Part of a network of reactions for the thermal atomic layer deposition of CoSi2 on itself. The slab was cut from the crystal at rev-vdW-DF2's lattice (a = 5.349 Å), and is 7.6 Å thick, with its lowest 60% of atoms held and Co and Si outermost. In rev-vdW-DF2 its surface energy is 16% above that of the lowest face that was tried, (111), at chemical potentials midway between those of the film's equilibria with its two neighbouring solids. In rev-vdW-DF2's tests of this slab with Cl, CO and an adatom, a finer k-mesh than the energies' moved an energy of adsorption by up to 0.03 eV (1.8%), a wider cell (where the site was the same) by 0.02 eV (1.3%), and more held layers by 0.03 eV (1.8%), where the percentages are of those energies' mean size.", "method": "Plane-wave PAW DFT in our DFT code. rev-vdW-DF2 made the structures and vibrations, from starts that learned potentials proposed, and r²SCAN+rVV10, optB88-vdW and RPBE are single points on those structures. optB88-vdW is close kin to rev-vdW-DF2, so their agreement shows little, and RPBE has no dispersion, so it binds large fragments too weakly. A star marks what is adsorbed. Each fragment is alone in its cell on a clean face, where a film that grows is crowded and rough. Energies are electronic, with no zero-point energy unless they say so. The slab is Co30Si60, with its lowest 54 atoms held, in a cell of 1.21 nm² by 25 Å, with a dipole correction. Its k-mesh is 2×2 shifted for structures and 3×3 shifted for energies, which are extrapolated from a Gaussian smearing of 0.2 eV. Each energy had a search for lower electronic states. rev-vdW-DF2's also tested for a magnet, and the other methods have spin only where it found one. Wavenumbers are with the slab held still, so by the reduced mass the stretch of a bond to one of its atoms is too low, by up to about half where that atom is much the lighter. Reactants and products are each at their lowest found, and apart, from runs that aren't among those timed here. For a metal complex that any cycle doses, a whole silane, H2, O2, O3 and N2O, that is only among the forms in which it lands from the gas. Atoms count as bonded within 1.22 times the sum of their covalent radii plus 0.1 Å, and hollows of different stacking aren't told apart.", "search": "The learned potential PET-MAD began 36 scans and 80 guesses with the bonds half made, and refined the lowest. Another learned potential climbed from 32 copies of the lowest tops. DFT tried 1 of the lowest paths, and a lower one may exist. Moves between sites and conformers are taken to be faster than the step. One calculator jumped between all these structures, which is the likely cause of any warning on its trajectory's energy.", "known_errors": ["Against 15 barriers of small molecules on Ru, Rh, Ir and NiAl, derived from measurements (three are those of functionals that match molecular beams, one of them RPBE), the mean absolute error was 0.41 eV (46% of the mean size) in rev-vdW-DF2, 0.50 (55%) in r²SCAN+rVV10, 0.35 (39%) in optB88-vdW and 0.16 (18%) in RPBE. On average rev-vdW-DF2 put the 7 from the gas 0.56 eV (77%) too low, the 5 splittings on the surface 0.29 eV (31%) too low and the 3 recombinations 0.28 eV (22%) too high. In rev-vdW-DF2, 29 differences between them of over 0.2 eV (0.87 on average) were 58% off, and 86% had the right sign. So rev-vdW-DF2 missed our pass mark (0.2 eV and 25%, with differences under 50% off and 85% right in sign). RPBE met it. Trends between faces are barely tested. No measured case had a halogen, a precursor or a large ligand, or was on Mo or a silicide.", "A random 162 steps were searched again on PET-MAD alone, about three times as hard and from another seed. In rev-vdW-DF2 its top was over 0.1 eV lower (about 14% of a typical barrier) in 24, and that much higher in 11. Only 10 of the lower ones were converged saddles that lead to the products, and those were at most 0.5 eV lower.", "As a test of the program alone, VASP made r²SCAN+rVV10 single points on the same structures for 1099 steps of smaller fragments without spin. Its barriers differed from our DFT code's by a mean 0.004 eV (0.6% of their mean size), and by at most 0.03."], "outcome": "On the lowest proposed path DFT couldn't converge this step's saddle, so the barrier is only an estimate, which may be too high or too low. The top is no stationary point: DFT relaxed it with its reacting coordinates held where PET-MAD's path was highest, and with springs on any other bond within the adsorbate that was about to part. ", "in_rev-vdW-DF2": {"apart": {"Cl*": "Cl to 1 Co and 1 Si", "HCl*": "Cl to 1 Co", "SiH3*": "Si to 1 Co and 1 Si; H to 1 Co"}, "at_the_top": {"bonds_to_the_slab_Å": {"Si1–Co(s)": [2.46], "Si1–Si(s)": [2.9], "H3–Co(s)": [1.75], "H3–Si(s)": [1.76], "Cl6–Si(s)": [2.43, 2.51]}, "own_bonds_Å": {"Si1–H2": 1.5, "Si1–H4": 1.5, "Si1–H5": 1.5}, "bader_charge_e": -0.72, "bader_charges_e": {"Si1": 1.95, "H2": -0.64, "H3": -0.17, "H4": -0.64, "H5": -0.66, "Cl6": -0.55}, "work_function_eV": {"clean": 5.09, "with_it": 5.19}, "d_band_centre_of_the_bonded_atoms_when_clean_eV": -1.17, "largest_move_of_a_slab_atom_Å": 0.2, "wavenumbers_cm-1": "117i 91i 65 97 142 186 209 416 461 481 830 859 884 913 992 2082 2097 2119", "structure_Å": "Si1 0.00 0.00 2.22; H2 0.71 -1.06 3.01; H3 2.77 0.39 0.99; H4 0.06 1.25 3.05; H5 -1.43 -0.42 2.16; Cl6 4.19 -0.11 1.84; Co(s) 1.24 0.47 0.15; Si(s) 0.60 -1.81 0.04; Si(s) 3.04 -0.93 -0.13; Si(s) 5.79 0.09 -0.08"}}, "notes": ["SiH4* has no energy, as it relaxed to SiH3* + H*."], "run_times": ["a search for a fragment's poses with the learned potential PET-MAD (95 atoms): 459 s on 16 vCPUs (Intel Xeon).", "a search for a step's saddles with the learned potential PET-MAD (96 atoms): 5,411 s on 16 vCPUs (Intel Xeon).", "rev-vdW-DF2 search for a saddle and its ends in our DFT code, with the learned potential PET-MAD choosing the steps (96 atoms): 1,409 s on 16 vCPUs (Intel Xeon).", "rev-vdW-DF2 relaxation of a slab in our DFT code (90 atoms): 25 s on 16 vCPUs (AMD EPYC).", "rev-vdW-DF2 single point on a slab in our DFT code, with a search for lower electronic states, 3 runs (90 to 96 atoms): 59 to 759 s each on 16 vCPUs (AMD EPYC, Intel Xeon).", "r²SCAN+rVV10 single point on a slab in our DFT code, with a search for lower electronic states, 2 runs (90 to 96 atoms): 132 to 262 s each on 16 vCPUs (AMD EPYC).", "optB88-vdW single point on a slab in our DFT code, with a search for lower electronic states, 2 runs (90 to 96 atoms): 154 to 207 s each on 16 vCPUs (Intel Xeon).", "RPBE single point on a slab in our DFT code, with a search for lower electronic states, 2 runs (90 to 96 atoms): 38 to 95 s each on 16 vCPUs (AMD EPYC, Intel Xeon).", "searches for saddles and their ends with a learned potential, and not DFT (96 atoms): 27 s on one shared H100.", "rev-vdW-DF2 force constants of an adsorbate by finite differences in our DFT code (96 atoms): 464 s on 16 vCPUs (AMD EPYC)."]}